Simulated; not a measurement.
{"formula": "VO(TeO3)", "space_group": "P2_1/c", "property": "lattice thermal conductivity", "of": {"temperature_K": 300}, "method": {"name": "the phonons' Boltzmann equation with three-phonon, four-phonon and isotope scattering but none by spins, and wave-like tunnelling between branches, on forces from r²SCAN+U", "program": "The DFT code, phono3py 4.13 and FourPhonon 1.3, with our own scripts for the force constants", "known_error": "In our test of r²SCAN near 300 K on 44 crystals that are bonded in three dimensions, it lay typically 13% above single crystals' measured values and 50% above polycrystals', and one in ten was off by a factor of 2. None of those was a metal or a magnet, or held hydrogen."}, "notes": ["The crystal is taken as perfectly ordered, and any mixing of its elements on one kind of site, as in a solid solution, would usually lower the conductivity, and greatly if their masses differ widely.", "The conductivity is a mean over directions, for the perfect lattice as it is at 0 K, whether or not that survives to this temperature.", "The force constants were fitted to the forces in 70 randomly displaced supercells, with Born charges found by perturbation theory with PBEsol+U, on the crystal as relaxed in that, with a U of 2.4 eV on V.", "The forces are those of the ferromagnetic state that was calculated, at 0 K. Heat that the spins carry is left out, and so is their scattering of phonons. That scattering would lower the lattice's part, above all where the spins are disordered. In our test at 300 K, MnF₂, MnO and MnTe, and NiO and Fe₂O₃ with a U, came out at 0.7 to 1.4 times their measured conductivities, but Cr₂O₃ at 3.4 times.", "The strongest bonds set the cubic forces' share, which says little of a loosely held atom.", "The carriers' medians are weighted by the heat that each mode carries, and that of the free path needn't be the product of the other two. These medians follow whichever modes still carry the heat, so more scattering can raise them.", "Branches are counted from the lowest at each wavevector.", "The phonons' mesh has 243 wavevectors, and a listed mode's share of the heat is that of all its equivalent wavevectors together. The modes nearest Γ also stand for the longer waves that the mesh misses, so their shares, and those of the lowest frequencies, depend on the mesh.", "Tunnelling between branches is in the conductivity, and is left out of the shares of the heat and of the medians.", "The grains' walls are taken to scatter every phonon. The values by axis within one grain have the bulk crystal's tunnelling.", "The heat capacity and the diffusivity too are the vibrations' alone.", "Wavevectors q are in the reciprocal axes of the conventional cell.", "The values leave out spin–orbit coupling.", "The remaining notes are on the crystal's structure and ground state.", "r²SCAN+U can choose the wrong magnetic order, or give one to a crystal that really has none.", "A U can give moments to a compound with one d electron that really has none, as it does the metal SrVO₃, and VO₂, whose ions really pair."], "values": {"conductivity_W_per_m_K": 7.7, "conductivity_by_axis_W_per_m_K": {"a": 8.2, "b": 6.6, "c": 8.0}, "principal_conductivities_W_per_m_K": [6.6, 7.9, 8.5], "isotopically_pure_conductivity_W_per_m_K": 7.7, "conductivity_in_100_nm_grains_W_per_m_K": 4.5, "conductivity_by_axis_within_one_100_nm_grain_W_per_m_K": {"a": 4.8, "b": 4.0, "c": 4.5}, "frequency_below_which_heat_is_carried_in_100_nm_grains_cm-1": {"50%": 74, "90%": 240}, "percent_of_heat_by_the_lowest_three_branches_in_100_nm_grains": 54, "lattice_thermal_diffusivity_mm2_per_s": 3.2, "isochoric_heat_capacity_MJ_per_m3_K": 2.42, "heat_carriers": {"median_free_path_nm": 65, "median_speed_km_per_s": 2.7, "median_lifetime_ps": 21, "percent_of_heat_capacity_that_carries_half_the_heat": 0.67}, "frequency_below_which_heat_is_carried_cm-1": {"50%": 55, "90%": 178}, "percent_of_heat_by_frequency_cm-1": {"0 to 50": 46, "50 to 100": 37, "100 to 150": 6, "150 to 200": 4, "200 to 250": 3, "250 to 300": 2, "over 300": 3}, "percent_of_heat_by_branch": {"1": 26, "2": 26, "3": 17, "4": 5, "5": 8, "6": 2, "7 to 72": 16}, "modes_that_carry_the_most_heat": [{"branch": 1, "at": "q = (1/9, 0, 0)", "equivalent_wavevectors": 2, "frequency_cm-1": 23, "speed_km_per_s": 3.0, "lifetime_ps": 160, "percent_of_heat": 3.5}, {"branch": 2, "at": "q = (0, 0, 1/3)", "equivalent_wavevectors": 2, "frequency_cm-1": 31, "speed_km_per_s": 3.4, "lifetime_ps": 83, "percent_of_heat": 3.1}, {"branch": 2, "at": "q = (1/9, 1/9, 0)", "equivalent_wavevectors": 4, "frequency_cm-1": 32, "speed_km_per_s": 3.0, "lifetime_ps": 72, "percent_of_heat": 2.8}, {"branch": 3, "at": "q = (1/9, 0, 0)", "equivalent_wavevectors": 2, "frequency_cm-1": 36, "speed_km_per_s": 4.7, "lifetime_ps": 50, "percent_of_heat": 2.8}, {"branch": 3, "at": "q = (0, 1/9, 0)", "equivalent_wavevectors": 2, "frequency_cm-1": 35, "speed_km_per_s": 4.2, "lifetime_ps": 58, "percent_of_heat": 2.6}, {"branch": 1, "at": "q = (0, 0, 1/3)", "equivalent_wavevectors": 2, "frequency_cm-1": 29, "speed_km_per_s": 3.2, "lifetime_ps": 75, "percent_of_heat": 2.5}, {"branch": 2, "at": "q = (1/9, 0, −1/3)", "equivalent_wavevectors": 2, "frequency_cm-1": 30, "speed_km_per_s": 3.0, "lifetime_ps": 88, "percent_of_heat": 2.4}, {"branch": 1, "at": "q = (1/9, 1/9, −1/3)", "equivalent_wavevectors": 4, "frequency_cm-1": 38, "speed_km_per_s": 2.9, "lifetime_ps": 56, "percent_of_heat": 2.3}], "heat_capacity_weighted_anharmonic_linewidth_percent_of_frequency": 1.4, "cubic_forces_at_classical_thermal_displacements_percent_of_harmonic": 14, "four_phonon_percent_of_heat_carrying_phonons_scattering": 4, "tunnelling_percent_of_conductivity": 5}, "structure": {"cell": {"a": 5.114, "b": 4.944, "c": 12.675, "beta": 106}, "sites": [["V", "4e", 0.1182, 0.2237, 0.067], ["Te", "4e", 0.3223, 0.195, 0.3341], ["O", "4e", 0.0723, 0.0769, 0.2019], ["O", "4e", 0.126, 0.0491, 0.4304], ["O", "4e", 0.2391, 0.548, 0.5142], ["O", "4e", 0.4456, 0.1121, 0.6597]], "relaxed_in": "r²SCAN+U (U = 1 eV on V)", "starting_structure": "a calculated one from the Materials Project"}, "ground_state": {"method": "r²SCAN+U", "program": "dft", "energy_above_hull_meV_per_atom": 0, "magnetic_order": "ferromagnetic"}, "notes_on_the_results": {"notes": ["The direction of the lowest principal value lies along b.", "The conductivity would be 4% higher without four-phonon scattering, and unchanged in the relaxation-time approximation.", "Our own correction for the longest sound waves, which phono3py's mesh samples poorly, gives 17% of the conductivity.", "Tunnelling isn't calculated again for the mean values without four-phonon scattering, with one isotope of each element and in grains, but is held at 0.36 W/(m K).", "By the fitted force constants, the lowest optical mode at Γ is 70 cm⁻¹, moving the atoms mostly along b, with 46% of its kinetic energy on Te, 28% on V and 25% on O; and the lowest mode of the waves that double the cell, at q = (0, 0, 1/2), is 43 cm⁻¹, moving the atoms mostly along b, with 54% of its kinetic energy on Te, 25% on O and 21% on V.", "A separate calculation of its harmonic spectrum, by frozen waves, found no imaginary mode at its own wavevectors.", "The remaining notes are on the crystal's structure and ground state.", "Another structure of this formula, a measured one (COD 1530411) in space group P2_1/c too but with its atoms arranged differently, lies 10 meV per atom above the crystal.", "The gap depends on the magnetic order: on the k-points of the final runs in r²SCAN+U, an order with opposed spins at +1.2 meV per V has a gap about 0.4 eV wider than the given order's."]}, "run_times": {"this_property": ["Drawing of randomly displaced supercells: 3 s on 4 vCPUs (AMD EPYC).", "r²SCAN+U single point, 74 runs (spin-polarised): from 50 s (72 atoms, 12 k-points) to 3.2 min (120 atoms, 8 k-points) on 16 vCPUs (AMD EPYC), summing to 2.1 h.", "PBEsol+U single point, 4 runs (24 atoms, spin-polarised): from 15 s (18 k-points, light settings) to 26 s (32 k-points) on 4 vCPUs (AMD EPYC), summing to 75 s.", "PBEsol+U single point (24 atoms, 120 k-points, spin-polarised): 22 s on 16 vCPUs (AMD EPYC).", "PBEsol+U search for the lowest filling of the orbitals, 2 runs (24 atoms, 8 k-points, spin-polarised, light settings): 12 to 24 s each on 4 vCPUs (AMD EPYC).", "PBEsol+U relaxation (24 atoms, 32 k-points, spin-polarised, 9 steps): 34 s on 16 vCPUs (AMD EPYC).", "PBEsol+U single point with band energies, 2 runs (24 atoms, 120 k-points, spin-polarised): 16 s (bands at 15 k-points) and 45 s (bands at 84 k-points) on 16 vCPUs (AMD EPYC).", "PBEsol+U DFPT permittivity and Born charges with their ground state (24 atoms, 80 k-points, 320-point k-mesh for the field's response in a reduced basis, spin-polarised): 14 min on 16 vCPUs (AMD EPYC).", "phono3py and FourPhonon, phonon Boltzmann transport with three-phonon scattering and randomly sampled four-phonon processes, after a fit of force constants to given forces (24 atoms, 243 three-phonon q-points): 6.7 min on 16 vCPUs (AMD EPYC).", "Together these used 40 vCPU-hours."]}}